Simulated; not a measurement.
{"formula": "Cs2MoI6", "space_group": "Fm-3m", "property": "altermagnetism and spin splitting", "method": {"name": "r²SCAN+U+rVV10 (U = 2.7 eV on Mo)", "program": "dft", "known_error": "Its classing of a given order agreed with a second analysis for all 137 antiferromagnets in our tests, so it is as sure as the calculated order and structure."}, "notes": ["These values belong to the calculated collinear order, which may well not be the real one, and another order would have others.", "The values leave out spin–orbit coupling.", "The remaining notes are on the crystal's structure and ground state.", "r²SCAN+U+rVV10 can choose the wrong magnetic order, or give one to a crystal that really has none."], "caution": "The crystal's structure or ground state is in some doubt; see the notes after the results.", "values": {"is_altermagnet": false, "largest_spin_moment_within_a_sphere_μB": 2.51}, "structure": {"cell": {"a": 11.433}, "sites": [["Cs", "8c", 0.25, 0.25, 0.25], ["Mo", "4a", 0, 0, 0], ["I", "24e", 0.2468, 0, 0]], "relaxed_in": "r²SCAN+U+rVV10 (U = 2.7 eV on Mo)", "starting_structure": "a calculated one, made by putting other elements into a structure from the Materials Project or the Crystallography Open Database and relaxing it with the learned potential PET-OMat"}, "ground_state": {"method": "r²SCAN+U+rVV10", "program": "dft", "energy_above_hull_meV_per_atom": 48, "magnetic_order": "antiferromagnetic"}, "notes_on_the_results": {"notes": ["In the calculated order, spins are opposed in 2/3 of the Mo–Mo pairs at 8.08 Å and in none at 11.43 Å. The real crystal's pattern can be another.", "It isn't an altermagnet, since a translation takes one spin's atoms to the other's, which makes the two spins' bands the same at every k-point. None of the orders that were searched is one.", "The remaining notes are on the crystal's structure and ground state.", "The crystal comes out as a metal with its U, which suits insulators: a U favours moments, and an order of charges or orbitals that would open a gap can be missed.", "Spin–orbit coupling takes the ground state's density of states at the Fermi level from 1.16 to 0.84 per eV per atom. So large a change may come from a sharp peak, and is then unreliable."]}}